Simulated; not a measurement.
{"formula": "K3Au3Sb2", "space_group": "R-3m", "property": "point defect", "of": {"defect": "Sb vacancy"}, "method": {"name": "HSE06 supercell at one k-point, with the atoms held where r²SCAN+rVV10 left them after a search in PBEsol, and corrected for its size", "program": "VASP 6.6.1, with our DFT code for the band gap and the permittivities, and pydefect 0.10.1 for the correction", "known_error": "Seven anion vacancies' levels were 0.5 eV from measured ones on average."}, "notes": ["Charges from +3 to −3 were calculated, in a supercell of 48 atoms whose images lie 11.8 Å apart. There, at one mean-value k-point, away from Γ, VASP relaxed 17 defect structures with PBEsol, and then, with r²SCAN+rVV10, the best at each charge that the defect held. A relaxation stops, often at its first step in the second functional, once it is predicted to gain under 4 meV more in the first or 8 meV in the second, and that gain is counted. One that runs out of steps may have up to 50 meV left. The size correction (after Kumagai and Oba) uses a static permittivity of 14.5 to 17.2 by axis.", "A shallow level's depth isn't the hybrid's own, since the model takes its mass and permittivity from the study in r²SCAN.", "The remaining notes are on the crystal's structure and ground state.", "Without spin–orbit coupling, a narrow gap in r²SCAN+rVV10 of a compound of Sb, Te, Hg or Tl can be too wide as well as too narrow.", "With spin–orbit coupling a gap in r²SCAN+rVV10 is usually too narrow, so it needn't be nearer the real one than the gap without."], "structure": {"cell": {"a": 6.154, "c": 21.542}, "sites": [["K", "3a", 0, 0, 0], ["K", "6c", 0, 0, 0.4204], ["Au", "9d", 0.5, 0, 0.5], ["Sb", "6c", 0, 0, 0.2599]], "relaxed_in": "r²SCAN+rVV10", "starting_structure": "a measured one from the Crystallography Open Database"}, "values": {"host_band_gap_eV": 1.39, "stable_charges": [1, 0], "transition_levels": [{"charges": "+1/0", "above_valence_band_eV": 1.38, "below_conduction_band_eV": 0.01, "kind": "shallow donor"}]}, "ground_state": {"method": "r²SCAN+rVV10", "program": "our DFT code", "energy_above_hull_meV_per_atom": 0, "magnetic_order": "none"}, "notes_on_the_results": {"notes": ["VASP then ran HSE06 on four of the defect's structures and on the perfect cell, with the atoms held. Those are the states that were stable in r²SCAN or might become so, and the hybrid hasn't tested any other charge. The valence-band top is the perfect cell's highest level, moved by r²SCAN's step from its k-point to the true top, and the gap of 1.4 eV is HSE06's by our DFT code. These values leave out spin–orbit coupling, which narrows the ground state's gap by 0.31 eV.", "As the Fermi level rises through the gap, the defect's charge goes from +1 to 0. (+1/0) is shallow: no deeper state of its electron was found, and a hydrogen-like model with a calculated band mass of 0.22 free-electron masses binds it by roughly 0.013 eV. No negative state was found to be stable in the gap (though the crossing (+1/−1) lies only 0.17 eV inside the conduction band).", "Counting from the valence-band top, the study from r²SCAN+rVV10's energies, in the same gap, has (+1/0) shallow, about 0.013 eV from the conduction-band bottom by a hydrogen-like model.", "At a charge of +1, its 3 nearest Au (at first 2.68 Å away) move about 0.05 Å outwards."]}, "run_times": {"this_property": ["Our DFT code, r²SCAN single point, 2 runs (8 atoms): 7 s (50 k-points) and 10 s (196 k-points) on 4 vCPUs (AMD EPYC).", "Our DFT code, r²SCAN single point with band energies, 2 runs (8 atoms, 50 k-points): 9 s (bands at 26 k-points) and 13 s (bands at 48 k-points) on 4 vCPUs (AMD EPYC).", "Our DFT code, HSE06 single point with band energies (8 atoms, 108 k-points, bands at 2 k-points): 86 s on 16 vCPUs (Intel Xeon).", "Our DFT code, r²SCAN single point with band energies (8 atoms, 108 k-points, bands at 4 k-points): 8 s on 4 vCPUs (Intel Xeon).", "Our DFT code, r²SCAN DFPT Γ-point phonons, permittivity and Born charges with their ground state (8 atoms, 108 k-points, 7×7×7 k-mesh for the density and further k-points of its own for the field's response): 2.6 min on 16 vCPUs (Intel Xeon).", "pydefect, finite-size charge corrections, 23 runs: 2 to 3 s each on 4 vCPUs, summing to 49 s.", "Its runs, timed or not, include those on the perfect crystal, and the semilocal search for the defect's structures."]}}